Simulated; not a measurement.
{"formula": "LiGaSi", "space_group": "F-43m", "property": "Seebeck coefficient against doping and temperature", "of": {"carriers": "electrons"}, "method": {"name": "Boltzmann equation at a constant relaxation time, on HSE06's bands with spin–orbit coupling, as our own script fitted them to its levels and r²SCAN's", "program": "The DFT code and BoltzTraP2 26.3.1", "known_error": "In our tests on 16 doped crystals with gaps under 1 eV in r²SCAN, it missed 66 measured coefficients by 20 μV/K in the median, and nine in ten by under 70."}, "notes": ["BoltzTraP2 interpolated the bands from 347 k-points that symmetry leaves distinct, and misses further points near the edges by about 1 meV.", "The undoped values hang on the gap, and the coefficient above all on the assumption that electrons and holes have the same relaxation time. At 300 K they hold only for a perfect crystal, since a real one's defects can outnumber so few carriers. At 300 K the coefficient can be tens of μV/K off, since the sums count no state over 18 kT from the Fermi level.", "Each mass is that of one parabolic band with as many electrons and the same conductivity or Seebeck coefficient. Those are of the electrons alone, and count the undoped crystal's own among them.", "While one sign of carrier conducts, the coefficient depends on how the relaxation time changes with energy, and not on its length. The second set of values has scattering in proportion to the density of states, which in doped crystals missed measurements by more, nearly always falling short, and sometimes had the wrong sign.", "Doping only moves the Fermi level in the static crystal's bands, which is crude at 10²¹ per cm³. Phonon drag and polarons are left out, and whether the crystal can be so doped or so heated isn't calculated.", "The remaining notes are on the crystal's structure and ground state.", "A real form can lie above another if it is made at high pressure or temperature. DFT can also misrank two forms, as r²SCAN puts rutile above anatase, and hcp Co above bcc."], "caution": "Some of these results are doubtful; see the notes after them.", "values": {"net_doping_per_cm3": [1e+18, 1e+19, 1e+20, 1e+21], "seebeck_coefficient_microvolt_per_K": {"300 K": [-479, -284, -113, -38], "600 K": [-435, -374, -189, -80], "900 K": [39, -306, -250, -122]}, "seebeck_coefficient_with_scattering_by_density_of_states_microvolt_per_K": {"300 K": [-427, -235, -77, -8], "600 K": [-362, -317, -136, -22], "900 K": [98, -222, -178, -44]}, "conductivity_over_relaxation_time_1e18_per_ohm_m_s": {"300 K": [0.098, 0.97, 9.2, 70], "600 K": [0.11, 0.9, 8.7, 71], "900 K": [0.69, 1.0, 8.2, 71]}, "undoped_seebeck_coefficient_microvolt_per_K": {"300 K": 178, "600 K": 128, "900 K": 104}, "undoped_seebeck_coefficient_with_scattering_by_density_of_states_microvolt_per_K": {"300 K": 356, "600 K": 179, "900 K": 150}, "undoped_conductivity_over_relaxation_time_1e18_per_ohm_m_s": {"300 K": 0.00011, "600 K": 0.065, "900 K": 0.7}, "undoped_carriers_of_each_sign_per_cm3": {"300 K": 470000000000000.0, "600 K": 2.9e+17, "900 K": 3.3e+18}, "fermi_level_above_the_conduction_band_bottom_eV": {"300 K": [-0.08, -0.02, 0.08, 0.33], "600 K": [-0.21, -0.09, 0.05, 0.32], "900 K": [-0.27, -0.19, 0.0, 0.3]}, "conductivity_mass_in_electron_masses": {"300 K": [0.29, 0.29, 0.31, 0.4], "600 K": [0.31, 0.31, 0.33, 0.4], "900 K": [0.34, 0.34, 0.35, 0.4]}, "seebeck_mass_in_electron_masses": {"300 K": [0.89, 0.89, 0.9, 1.3], "600 K": [0.92, 0.92, 0.94, 1.4], "900 K": [1.0, 1.0, 1.1, 1.5]}, "highest_power_factor_over_relaxation_time_1e10_W_per_m_K2_s": {"300 K": 12, "600 K": 46, "900 K": 110}, "doping_at_that_power_factor_per_cm3": {"300 K": 7e+19, "600 K": 1e+21, "900 K": 1e+21}, "seebeck_coefficient_at_that_power_factor_microvolt_per_K": {"300 K": -137, "600 K": -80, "900 K": -122}, "with_a_coefficient_of_at_least_100_microvolt_per_K": {"highest_power_factor_over_relaxation_time_1e10_W_per_m_K2_s": {"600 K": 35}, "doping_at_that_power_factor_per_cm3": {"600 K": 4e+20}, "seebeck_coefficient_at_that_power_factor_microvolt_per_K": {"600 K": -101}}, "gap_of_these_bands_eV": 0.54}, "structure": {"cell": {"a": 5.828}, "sites": [["Li", "4a", 0, 0, 0], ["Ga", "4c", 0.25, 0.25, 0.25], ["Si", "4b", 0.5, 0.5, 0.5]], "relaxed_in": "r²SCAN", "starting_structure": "a calculated one from the Materials Project"}, "ground_state": {"method": "r²SCAN", "program": "dft", "energy_above_hull_meV_per_atom": 44, "magnetic_order": "none"}, "notes_on_the_results": {"notes": ["The bands are r²SCAN's, corrected by a fit to HSE06's own levels at 58 k-points. Near the edges the fit misses a point that is left out of it by about 1 meV, on average.", "The bands have a gap of 0.54 eV, against a gap of 0.29 eV in r²SCAN with spin–orbit coupling.", "Within 0.3 eV of their bottom, the conduction bands have minima at X (3 valleys). Valleys with a barrier of under 15 meV between them count as one.", "The undoped crystal's own electrons and holes change the coefficient by 10 μV/K or more up to 10¹⁸ per cm³ at 600 K and up to 10¹⁹ at 900 K, and the second set's often at heavier doping and lower temperature too. Those values, of which some even have their sign reversed, hang on the gap, and on giving electrons and holes the same relaxation time.", "The highest power factor is sought among the dopings of 10¹⁷ to 10²¹ per cm³ that give the coefficient the carriers' own sign, and leave the Fermi level within 0.5 eV of the gap. At 600 and 900 K it is still rising at one of those limits. At 600 K its coefficient is under 100 μV/K in size, so the carriers' own conduction of heat would leave a poor thermoelectric.", "The remaining notes are on the crystal's structure and ground state.", "Another structure of this formula, one built by analogy with a form of LiGaGe, in space group P6_3mc, lies 37 meV per atom below the crystal.", "In r²SCAN, a gap as narrow as this crystal's is often half the real one, or less."]}, "run_times": {"this_property": ["r²SCAN+SOC single point with band energies, 6 runs (3 atoms, 7×7×7 k-mesh): from 7 s (bands at 4 k-points) to 15 s (bands at 126 k-points) on 4 vCPUs (Intel Xeon), summing to 64 s.", "Gaussian-process model of a hybrid's correction to the bands, 3 runs: 1 to 2 s each on 4 vCPUs (AMD EPYC), summing to 5 s.", "HSE06+SOC single point with band energies, 2 runs (3 atoms, 5×5×5 k-mesh, light settings): 22 s (bands at 20 k-points) and 25 s (bands at 28 k-points) on 16 vCPUs (Intel Xeon).", "BoltzTraP2, band interpolation and Boltzmann transport (3 atoms, 10 bands, 347 irreducible k-points): 26 s on 4 vCPUs (AMD EPYC).", "BoltzTraP2, band interpolation and search for valleys (3 atoms, 10 bands, 347 irreducible k-points): 31 s on 4 vCPUs (AMD EPYC).", "Together these used 21 vCPU-minutes."]}}